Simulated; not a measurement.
{"material": "amorphous C₅₄H₂₆Si₂₀ at 1.998 g/cm³", "nominal_atomic_percent": {"C": 54.0, "H": 26.0, "Si": 20.0}, "how_its_cells_were_made": "Learned potentials (NEPs) cooled 6 melts of about 123 atoms (starting temperature 3700 to 4000 K) at 8 to 35 K/ps, at the stated density. Of several coolings of each, the amorphous one of lowest energy was annealed by the learned potential PET-MAD. The amorphous ones were 5 from NEP89 and 1 from the NEP fitted to PBEsol. VASP, in r²SCAN+rVV10 without spin, then relaxed each glass's atoms at 0 K. Springs hindered gas molecules from forming while it was hot. The density is an input. So fast a quench leaves far more dangling bonds than a real film has, and the composition may really crystallise or unmix.", "cell": "Number 1 of 6. One cell's values scatter about the glass's.", "atoms_in_the_cell": {"C": 67, "H": 32, "Si": 25}, "structure": {"method": "A learned potential's quench, last relaxed in r²SCAN+rVV10 by our DFT code.", "cubic_cell_side_angstrom": 10.855, "positions_angstrom": {"C": [[2.94, 9.71, 7.94], [9.33, 3.61, 1.66], [10.58, 4.89, 9.04], [8.03, 0.16, 0.23], [1.68, 7.29, 0.64], [9.91, 9.2, 0.05], [9.91, 2.89, 2.78], [6.22, 1.28, 7.91], [8.81, 6.73, 2.91], [5.12, 5.86, 10.58], [9.35, 8.81, 6.02], [1.14, 7.72, 10.27], [3.75, 9.59, 4.42], [6.25, 2.17, 9.0], [0.75, 9.65, 2.99], [10.01, 0.59, 4.86], [7.48, 2.64, 9.51], [5.38, 4.34, 10.8], [10.85, 8.6, 10.09], [6.73, 1.31, 4.77], [0.8, 2.01, 1.24], [10.12, 5.8, 8.05], [2.56, 1.2, 10.69], [2.92, 7.33, 6.37], [0.15, 1.93, 2.55], [8.11, 0.13, 1.69], [4.95, 3.56, 1.29], [1.84, 1.11, 1.0], [7.9, 4.02, 1.69], [0.5, 0.13, 5.56], [2.58, 3.96, 5.25], [3.66, 3.82, 2.17], [0.43, 3.0, 0.31], [8.91, 10.08, 10.33], [7.37, 1.08, 7.14], [9.35, 2.44, 6.42], [2.99, 6.79, 0.71], [4.96, 0.15, 2.59], [9.12, 10.21, 2.21], [2.03, 4.67, 6.55], [2.62, 0.15, 7.75], [9.76, 4.7, 10.21], [9.73, 8.97, 1.53], [8.88, 6.44, 8.07], [2.99, 6.47, 9.16], [1.15, 3.07, 9.96], [3.65, 6.32, 10.41], [3.41, 6.56, 3.37], [4.96, 0.63, 7.56], [3.81, 7.03, 1.97], [3.68, 1.13, 7.61], [7.18, 0.35, 5.86], [0.78, 7.36, 1.84], [8.75, 7.69, 1.69], [8.61, 2.4, 8.74], [0.22, 8.7, 2.18], [8.54, 1.82, 7.46], [9.66, 2.03, 5.14], [0.88, 4.01, 8.85], [8.45, 5.21, 10.1], [1.84, 7.3, 9.11], [4.82, 9.92, 3.63], [2.2, 2.17, 9.78], [9.47, 3.0, 4.09], [8.0, 6.04, 9.1], [1.74, 3.85, 7.74], [10.1, 3.81, 0.48]], "H": [[7.26, 2.25, 4.89], [3.38, 0.52, 10.47], [6.35, 10.51, 6.01], [3.16, 3.08, 5.55], [1.7, 3.56, 4.73], [2.44, 6.95, 3.68], [9.58, 2.78, 9.02], [4.82, 2.53, 0.92], [10.82, 6.7, 1.55], [5.66, 1.54, 4.89], [9.43, 3.51, 6.59], [9.69, 6.09, 2.93], [9.06, 10.37, 9.29], [7.85, 1.13, 10.65], [2.33, 6.99, 5.53], [0.89, 0.94, 6.16], [1.22, 6.91, 2.72], [8.82, 3.84, 4.34], [3.83, 8.12, 2.07], [8.92, 7.1, 0.79], [0.92, 2.06, 3.33], [4.1, 7.1, 4.02], [10.77, 5.98, 7.2], [4.91, 10.6, 1.57], [2.89, 4.32, 1.58], [3.24, 2.82, 2.37], [1.59, 0.48, 7.75], [8.78, 7.27, 3.86], [1.22, 5.33, 6.24], [10.71, 8.87, 9.04], [4.18, 0.91, 2.68], [2.07, 0.35, 1.74]], "Si": [[3.72, 4.77, 3.86], [3.07, 2.69, 8.31], [0.23, 9.23, 6.2], [1.84, 8.3, 7.55], [7.3, 5.55, 2.71], [1.81, 9.82, 4.47], [6.99, 8.37, 1.58], [6.97, 9.57, 10.5], [5.49, 4.94, 7.28], [4.99, 3.5, 9.13], [5.58, 6.62, 1.41], [7.28, 4.03, 10.79], [4.76, 9.66, 7.6], [10.42, 0.2, 3.13], [8.56, 10.17, 5.14], [4.29, 8.38, 5.75], [6.16, 6.43, 9.01], [3.37, 5.86, 7.37], [6.57, 9.07, 3.77], [6.73, 0.91, 2.89], [6.54, 8.62, 8.47], [8.19, 7.76, 6.88], [6.44, 3.18, 2.45], [6.35, 7.3, 5.3], [5.92, 4.98, 4.76]]}}, "density": {"method": "It's an input.", "g_per_cm3": 2.0}, "pressure": {"method": "The static pressure at that density, in r²SCAN+rVV10 by our DFT code.", "known_error": "It was within 1.5 GPa of VASP's in 19 films. It depends on the quench, and isn't a prediction of a deposited film's stress.", "gpa": 1.7}, "thermal_conductivity": {"method": "Calculated by the harmonic theory of Allen and Feldman, in r²SCAN+rVV10 without spin, by our plane-wave PAW DFT code. That relaxed the cell's atoms again at its volume, to 0.003 eV/Å, and found its force constants by perturbation theory, at 500 eV and the k-point (¼, ¼, ¼). They were interpolated to 4×4×4 wavevectors. The long-ranged forces of the Born charges are left out in this cell, where the filled and empty levels at that k-point, which may be a defect's, lie within 0.5 eV, and the levels there are smeared by 0.05 eV. A mode's diffusivity sums its couplings to the others by the heat flux, and we gave that sum's delta function a Gaussian's standard deviation of 2 meV, which is four spacings of the lower half of the modes. The modes have Bose–Einstein statistics, and the structure is frozen at every temperature. Anharmonicity, the long free paths of sound waves, any electrons' heat and a film's interfaces are left out.", "known_error": "It failed its check, and can read far too low. For 17 films of silicon nitride, silicon and carbon at room temperature, it gave a median 0.7 of the measured value, and 0.4 to 1.0 for eight in ten. It told them apart no better than one constant does. Hydrogenated silicon came out at a third of the measured value, and a bulk diamond-like carbon at under a tenth. Three carbon films read 0.8 to 1.5 at room temperature, and 0.4 to 0.9 at 100 K.", "at_300_k_w_per_m_k": 0.747, "along_x_y_and_z_at_300_k_w_per_m_k": [0.866, 0.58, 0.795], "by_temperature_w_per_m_k": {"100 K": 0.343, "150 K": 0.5, "200 K": 0.611, "250 K": 0.69, "300 K": 0.747, "400 K": 0.821, "500 K": 0.864, "600 K": 0.891}}, "run_times": ["r²SCAN+rVV10 relaxation, perturbation theory and Allen–Feldman sums in our DFT code (124 atoms): 540 s on 16 vCPUs (AMD EPYC)."]}